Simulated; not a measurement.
{"material": "amorphous SiO₂/largely crystalline HfO₂ with an oxide layer of 75% B and 25% Nb", "family": "dipole layers between amorphous silica and largely crystalline hafnia", "design": {"dopant": "Nb", "codopant": "B", "share": 75}, "added_cations_1e14_per_cm2": {"B": 5.44, "Nb": 1.81}, "method": "Learned potentials made this structure. NEP89 quenched the two films, and PET-MAD relaxed them, and then, with every mass set to 25 u, melted the middle of the stack at 5000 K, held it at 3200 K for 4.5 ps, cooled it to 1400 K in 9 ps and then to 100 K, and relaxed it. r²SCAN at 500 eV (PAW, Γ point, dipole correction) then relaxed it for up to 12 steps, towards 0.12 eV/Å. Atoms tagged 0 stayed where the potentials put them, and those tagged 2 moved as one body. The undoped stacks' and crystalline oxides' values were calculated beforehand in the DFT code, with the same PAW files. A threshold shift is the vacuum step of a blank, which is the same stack with a layer of HfO₂, less this stack's.", "check_against_measurements": "This method missed its check: for six elements, differences between mean shifts were 0.32 V off, where 0.25 was allowed and predicting no change gives 0.44. That supports a large change's direction, and not its size. The other quantities are unchecked. No measured shift was compared for B. No measured shift was compared for Nb.", "limits": "There is no silicon channel, gate metal or fixed charge, and the layer was put at the interface by hand. The potentials have no explicit long-range electrostatics. PET-MAD's energies favour large dipoles more than r²SCAN's do, so it probably exaggerates differences between layers. The slab's free faces can set its gap. The melt's height is fixed by an assumed volume for each oxide, which the added thickness mostly repeats.", "note": "This is one small glass. Its step scatters from glass to glass by 0.6 to 1.2 V, depending on the layer, so only the mean of many is a prediction. A state's shares are as the DFT code divides it among the atoms, and another division would give other shares.", "zero_of_the_shifts": "The blank only adds HfO₂ to HfO₂, which should shift nothing, yet its vacuum step lies 0.26 ± 0.05 V from that of the stack with no layer, for an unknown cause. So the zero of these shifts is unsure by about that much, and those from the blank were mostly more negative than the measured ones. This layer's mean shift is negative from the blank and positive from the stack with no layer, so the calculation doesn't show which way it moves a threshold.", "threshold_shift_of_all_cells_V": {"mean": -0.099, "standard_error": 0.079, "cells": 126, "mean_from_the_stack_with_no_layer": 0.168}, "r2SCAN": {"vacuum_step_hafnia_less_silica_eV": 0.321, "slab_gap_eV": 3.634, "highest_filled_state_shares": {"O": 0.95, "Si": 0.0, "Hf": 0.05, "B": 0.0, "Nb": 0.0}, "lowest_empty_state_shares": {"O": 0.31, "Si": 0.0, "Hf": 0.08, "B": 0.01, "Nb": 0.6}, "threshold_shift_V": -1.088, "largest_force_left_eV_per_angstrom": 0.091, "dopants": {"B": {"effective_coordination_number": 2.84, "oxygen_bond_angstrom": 1.359, "share_of_its_oxygens_on_Si": 0.38, "share_of_its_oxygens_on_Hf": 0.56}, "Nb": {"effective_coordination_number": 5.09, "oxygen_bond_angstrom": 1.94, "share_of_its_oxygens_on_Si": 0.0, "share_of_its_oxygens_on_Hf": 1.0}}, "Si_O_Si_bridges": 44, "oxygens_on_one_Si": 8, "O_O_bonds": 0}, "structure_from_the_learned_potentials": {"cell_angstrom": [10.5, 10.5, 29.0], "elements": "O Si Si O O Si Si O O Si O O O O O O Si Si O O O O O Si O O O O O Si O O Si Si Si O O O O O Si O Si O O Si O Si O O O O O O Si Si Si O Si O Si O O O O O Si Si Si O O O O O Hf O O O O O Hf O Hf O Hf O O O O Hf O O O O O Hf O Hf Hf O Hf O O Hf Hf O O O O Hf O O Hf O O Hf Hf O Hf Hf O Hf Hf O O O Hf O O O O Hf O Hf O O Hf Hf O O O O O O O O O O O B O O Nb O B O O Nb O O B O B B B O", "tags": "1000100101101101111100110000111110100111001011001001100111001011001001112222122121212212112222211222212112121122122112121111112121122112221111111111111111111111111111", "positions_angstrom": [[10.3, 2.288, 12.543], [0.858, 0.258, 6.591], [0.683, 7.931, 6.243], [0.767, 7.976, 7.873], [4.343, 1.959, 12.09], [5.648, 7.048, 6.498], [1.409, 3.101, 6.656], [4.407, 6.038, 12.353], [6.904, 7.275, 5.445], [1.313, 1.934, 12.13], [8.892, 9.848, 11.928], [8.52, 2.298, 8.119], [3.576, 1.648, 9.544], [4.632, 10.217, 10.862], [2.857, 6.079, 7.963], [1.741, 0.361, 12.002], [2.931, 6.678, 12.145], [4.732, 1.316, 10.614], [9.024, 7.206, 11.359], [2.089, 9.078, 10.052], [10.346, 3.455, 6.398], [1.143, 9.414, 5.709], [2.827, 2.942, 16.075], [9.671, 8.657, 11.265], [4.306, 6.373, 5.842], [8.108, 4.556, 6.897], [7.948, 8.412, 7.53], [8.141, 2.042, 5.645], [6.702, 10.355, 12.318], [7.48, 2.495, 9.406], [9.298, 4.585, 11.462], [2.439, 6.398, 10.602], [5.569, 6.48, 11.317], [8.178, 8.204, 5.909], [6.054, 9.48, 11.095], [1.36, 10.481, 8.114], [1.685, 6.778, 5.715], [1.625, 2.79, 10.829], [6.67, 9.384, 9.578], [3.053, 8.343, 12.379], [8.206, 0.493, 6.199], [6.148, 6.028, 7.646], [8.956, 3.068, 11.979], [6.993, 0.261, 7.294], [1.826, 6.119, 13.115], [1.976, 9.287, 11.635], [1.627, 2.932, 8.243], [8.802, 3.104, 6.722], [10.016, 9.182, 9.784], [5.395, 8.51, 7.227], [6.852, 3.969, 9.148], [8.463, 2.276, 10.672], [4.885, 6.416, 9.836], [9.749, 0.4, 6.713], [2.838, 5.842, 6.369], [2.576, 2.902, 9.525], [8.419, 5.806, 10.853], [6.914, 5.608, 11.436], [6.639, 9.308, 7.962], [1.596, 1.596, 6.023], [1.67, 2.593, 15.054], [2.412, 4.269, 6.083], [5.984, 7.992, 11.656], [6.15, 1.661, 9.895], [9.667, 7.594, 5.72], [8.064, 9.692, 5.204], [3.421, 5.807, 9.453], [0.899, 9.18, 8.964], [7.376, 5.182, 8.214], [8.4, 5.94, 9.227], [2.358, 2.405, 13.396], [3.508, 4.204, 9.62], [4.426, 6.594, 21.984], [4.095, 8.343, 23.795], [2.947, 10.094, 23.369], [6.904, 4.844, 23.749], [7.448, 4.91, 18.39], [9.348, 8.346, 23.792], [6.947, 10.097, 21.79], [7.814, 3.071, 13.118], [0.283, 1.344, 22.263], [0.578, 8.521, 12.123], [5.54, 4.843, 22.271], [5.605, 6.738, 17.898], [2.95, 3.093, 23.367], [1.652, 4.849, 23.745], [9.697, 5.581, 14.299], [6.953, 6.588, 21.788], [2.695, 6.396, 17.556], [6.66, 10.095, 19.586], [4.423, 3.094, 21.976], [4.421, 10.096, 21.985], [9.674, 6.597, 21.98], [1.651, 1.344, 23.735], [9.348, 4.849, 23.796], [2.047, 10.173, 19.497], [3.041, 8.29, 19.388], [8.203, 6.594, 23.372], [5.538, 1.346, 22.274], [9.346, 1.34, 23.791], [8.201, 3.095, 23.378], [0.366, 1.345, 20.177], [1.698, 3.098, 21.783], [6.711, 6.493, 19.555], [0.63, 7.316, 14.139], [6.953, 3.094, 21.791], [0.517, 8.356, 20.114], [9.674, 3.098, 21.987], [0.615, 4.905, 20.193], [2.814, 10.07, 15.58], [9.667, 10.094, 21.974], [6.906, 8.343, 23.741], [6.484, 5.076, 16.552], [1.698, 10.091, 21.782], [1.702, 6.593, 21.783], [6.506, 3.232, 19.417], [4.33, 8.357, 17.717], [4.092, 1.348, 23.795], [3.62, 4.385, 17.21], [2.95, 6.593, 23.37], [2.97, 10.113, 17.529], [1.709, 3.046, 19.72], [1.826, 6.461, 19.654], [4.651, 5.314, 15.903], [1.098, 6.529, 15.821], [2.894, 1.454, 19.601], [0.288, 4.848, 22.268], [5.324, 3.536, 17.79], [1.654, 8.346, 23.74], [8.291, 2.394, 19.084], [5.833, 8.32, 20.168], [8.201, 10.093, 23.371], [6.904, 1.348, 23.75], [9.798, 10.253, 15.442], [9.148, 7.777, 14.218], [4.094, 4.84, 23.79], [0.287, 8.347, 22.264], [5.536, 8.345, 22.271], [0.485, 10.238, 18.212], [8.388, 7.533, 19.201], [5.683, 4.867, 20.24], [5.849, 1.365, 20.067], [0.537, 2.822, 18.07], [9.4, 8.78, 16.726], [0.795, 3.921, 14.806], [9.046, 3.424, 15.094], [0.529, 6.957, 18.082], [2.931, 4.588, 19.181], [7.639, 6.269, 15.411], [7.967, 10.261, 12.854], [1.098, 9.163, 14.864], [5.741, 9.7, 17.917], [9.722, 8.62, 18.572], [3.865, 0.734, 14.197], [1.427, 6.658, 17.086], [1.045, 1.128, 15.273], [8.612, 10.177, 19.124], [9.767, 1.49, 18.456], [8.37, 0.08, 14.094], [3.882, 8.492, 15.765], [7.786, 3.333, 14.489], [9.176, 1.075, 16.718], [3.693, 1.62, 13.248], [9.999, 4.297, 14.763], [8.688, 6.576, 14.684], [6.718, 3.539, 15.226]]}, "structure_after_r2SCAN": {"cell_angstrom": [10.5, 10.5, 29.0], "elements": "O Si Si O O Si Si O O Si O O O O O O Si Si O O O O O Si O O O O O Si O O Si Si Si O O O O O Si O Si O O Si O Si O O O O O O Si Si Si O Si O Si O O O O O Si Si Si O O O O O Hf O O O O O Hf O Hf O Hf O O O O Hf O O O O O Hf O Hf Hf O Hf O O Hf Hf O O O O Hf O O Hf O O Hf Hf O Hf Hf O Hf Hf O O O Hf O O O O Hf O Hf O O Hf Hf O O O O O O O O O O O B O O Nb O B O O Nb O O B O B B B O", "tags": "1000100101101101111100110000111110100111001011001001100111001011001001112222122121212212112222211222212112121122122112121111112121122112221111111111111111111111111111", "positions_angstrom": [[10.272, 2.344, 12.548], [0.858, 0.258, 6.591], [0.683, 7.931, 6.243], [0.767, 7.976, 7.873], [4.325, 2.064, 12.038], [5.648, 7.048, 6.498], [1.409, 3.101, 6.656], [4.362, 6.086, 12.343], [6.904, 7.275, 5.445], [1.281, 2.002, 12.131], [8.808, 9.901, 11.824], [8.52, 2.298, 8.119], [3.578, 1.685, 9.517], [4.6, 10.262, 10.854], [2.857, 6.079, 7.963], [1.727, 0.432, 12.004], [2.888, 6.736, 12.141], [4.722, 1.359, 10.604], [9.007, 7.25, 11.346], [2.078, 9.115, 10.061], [10.346, 3.455, 6.398], [1.143, 9.414, 5.709], [2.794, 3.137, 16.022], [9.64, 8.706, 11.254], [4.306, 6.373, 5.842], [8.108, 4.556, 6.897], [7.948, 8.412, 7.53], [8.141, 2.042, 5.645], [6.658, 10.424, 12.301], [7.482, 2.501, 9.416], [9.278, 4.633, 11.464], [2.414, 6.452, 10.588], [5.536, 6.527, 11.321], [8.178, 8.204, 5.909], [6.022, 9.525, 11.096], [1.36, 10.481, 8.114], [1.685, 6.778, 5.715], [1.576, 2.809, 10.796], [6.635, 9.397, 9.57], [3.012, 8.402, 12.383], [8.206, 0.493, 6.199], [6.148, 6.028, 7.646], [8.923, 3.127, 12.004], [6.993, 0.261, 7.294], [1.757, 6.205, 13.092], [1.946, 9.357, 11.642], [1.627, 2.932, 8.243], [8.802, 3.104, 6.722], [10.009, 9.194, 9.761], [5.395, 8.51, 7.227], [6.852, 3.969, 9.148], [8.446, 2.319, 10.694], [4.866, 6.449, 9.83], [9.749, 0.4, 6.713], [2.838, 5.842, 6.369], [2.566, 2.926, 9.53], [8.4, 5.85, 10.855], [6.887, 5.663, 11.417], [6.639, 9.308, 7.962], [1.596, 1.596, 6.023], [1.64, 2.766, 15.013], [2.412, 4.269, 6.083], [5.944, 8.04, 11.657], [6.149, 1.664, 9.877], [9.667, 7.594, 5.72], [8.064, 9.692, 5.204], [3.402, 5.835, 9.466], [0.899, 9.18, 8.964], [7.376, 5.182, 8.214], [8.391, 5.95, 9.222], [2.341, 2.538, 13.344], [3.482, 4.235, 9.649], [4.248, 6.967, 21.908], [3.918, 8.716, 23.719], [2.77, 10.467, 23.294], [6.727, 5.217, 23.673], [7.352, 5.172, 18.374], [9.171, 8.72, 23.717], [6.77, 10.47, 21.714], [7.772, 3.173, 13.124], [0.106, 1.717, 22.187], [0.539, 8.621, 12.122], [5.363, 5.216, 22.195], [5.636, 7.094, 17.8], [2.773, 3.466, 23.291], [1.475, 5.222, 23.67], [9.704, 5.788, 14.373], [6.776, 6.961, 21.712], [2.79, 6.785, 17.586], [6.534, 10.514, 19.519], [4.246, 3.467, 21.9], [4.244, 10.47, 21.909], [9.497, 6.97, 21.904], [1.473, 1.717, 23.66], [9.17, 5.222, 23.72], [1.887, 10.472, 19.458], [2.955, 8.628, 19.456], [8.026, 6.967, 23.297], [5.361, 1.719, 22.198], [9.168, 1.713, 23.715], [8.024, 3.468, 23.302], [0.118, 1.702, 20.09], [1.52, 3.471, 21.707], [6.649, 6.82, 19.508], [0.661, 7.46, 14.174], [6.776, 3.468, 21.715], [0.395, 8.742, 20.042], [9.496, 3.471, 21.911], [0.464, 5.284, 20.11], [2.819, 10.262, 15.582], [9.49, 10.467, 21.898], [6.729, 8.717, 23.665], [6.396, 5.385, 16.529], [1.52, 10.464, 21.706], [1.525, 6.967, 21.707], [6.35, 3.565, 19.399], [4.304, 8.682, 17.804], [3.915, 1.722, 23.719], [3.513, 4.666, 17.119], [2.772, 6.966, 23.295], [2.847, 10.337, 17.522], [1.456, 3.372, 19.627], [1.773, 6.77, 19.623], [4.571, 5.599, 15.84], [1.252, 6.638, 15.812], [2.654, 1.795, 19.519], [0.111, 5.221, 22.192], [5.192, 3.868, 17.745], [1.477, 8.719, 23.664], [8.02, 2.523, 18.958], [5.743, 8.683, 20.032], [8.024, 10.466, 23.296], [6.726, 1.721, 23.674], [9.776, 10.427, 15.405], [9.186, 7.974, 14.182], [3.917, 5.213, 23.714], [0.11, 8.721, 22.189], [5.358, 8.718, 22.195], [0.353, 10.552, 18.116], [8.43, 7.664, 19.171], [5.518, 5.25, 20.155], [5.627, 1.734, 20.029], [0.295, 3.13, 17.947], [9.33, 8.966, 16.65], [0.764, 4.077, 14.73], [9.007, 3.615, 15.063], [0.591, 7.338, 17.992], [2.73, 4.862, 19.057], [7.619, 6.532, 15.396], [7.944, 10.355, 12.795], [1.126, 9.31, 14.873], [5.625, 10.139, 17.858], [9.624, 8.879, 18.512], [3.874, 0.914, 14.18], [1.533, 6.978, 17.063], [1.002, 1.31, 15.214], [8.482, 10.382, 19.034], [9.589, 1.747, 18.337], [8.405, 0.228, 13.986], [3.929, 8.749, 15.81], [7.739, 3.537, 14.483], [9.044, 1.266, 16.594], [3.68, 1.767, 13.215], [9.972, 4.479, 14.766], [8.688, 6.804, 14.692], [6.673, 3.838, 15.187]]}, "run_times": ["melt and quench of 2 cells with the learned potential PET-MAD, 64 runs (166 atoms): 2,622 to 7,358 s each on 4 vCPUs (AMD EPYC, Intel Xeon).", "r²SCAN relaxation, 128 runs (166 atoms): 108 to 1,376 s each on 16 vCPUs (AMD EPYC, Intel Xeon).", "HSE06 single point, 4 runs (166 atoms): 600 to 848 s each on 16 vCPUs (AMD EPYC, Intel Xeon)."]}